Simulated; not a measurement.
{"material": "amorphous SiO₂/largely crystalline HfO₂ with an oxide layer of 75% Mo and 25% Te", "family": "dipole layers between amorphous silica and largely crystalline hafnia", "design": {"dopant": "Te", "codopant": "Mo", "share": 75}, "added_cations_1e14_per_cm2": {"Mo": 5.44, "Te": 1.81}, "method": "Learned potentials made this structure. NEP89 quenched the two films, and PET-MAD relaxed them, and then, with every mass set to 25 u, melted the middle of the stack at 5000 K, held it at 3200 K for 4.5 ps, cooled it to 1400 K in 9 ps and then to 100 K, and relaxed it. r²SCAN at 500 eV (PAW, Γ point, dipole correction) then relaxed it for up to 12 steps, towards 0.12 eV/Å. Atoms tagged 0 stayed where the potentials put them, and those tagged 2 moved as one body. The undoped stacks' and crystalline oxides' values were calculated beforehand in the DFT code, with the same PAW files. A threshold shift is the vacuum step of a blank, which is the same stack with a layer of HfO₂, less this stack's.", "check_against_measurements": "This method missed its check: for six elements, differences between mean shifts were 0.32 V off, where 0.25 was allowed and predicting no change gives 0.44. That supports a large change's direction, and not its size. The other quantities are unchecked. No measured shift was compared for Mo. No measured shift was compared for Te.", "limits": "There is no silicon channel, gate metal or fixed charge, and the layer was put at the interface by hand. The potentials have no explicit long-range electrostatics. PET-MAD's energies favour large dipoles more than r²SCAN's do, so it probably exaggerates differences between layers. The slab's free faces can set its gap. The melt's height is fixed by an assumed volume for each oxide, which the added thickness mostly repeats.", "note": "This is one small glass. Its step scatters from glass to glass by 0.6 to 1.2 V, depending on the layer, so only the mean of many is a prediction. A state's shares are as the DFT code divides it among the atoms, and another division would give other shares.", "zero_of_the_shifts": "The blank only adds HfO₂ to HfO₂, which should shift nothing, yet its vacuum step lies 0.26 ± 0.05 V from that of the stack with no layer, for an unknown cause. So the zero of these shifts is unsure by about that much, and those from the blank were mostly more negative than the measured ones.", "threshold_shift_of_all_cells_V": {"mean": -0.479, "standard_error": 0.072, "cells": 123, "mean_from_the_stack_with_no_layer": -0.195}, "r2SCAN": {"vacuum_step_hafnia_less_silica_eV": -0.756, "slab_gap_eV": 2.031, "highest_filled_state_shares": {"O": 0.76, "Si": 0.0, "Hf": 0.04, "Mo": 0.01, "Te": 0.19}, "lowest_empty_state_shares": {"O": 0.36, "Si": 0.03, "Hf": 0.0, "Mo": 0.61, "Te": 0.0}, "threshold_shift_V": -1.098, "largest_force_left_eV_per_angstrom": 0.079, "dopants": {"Mo": {"effective_coordination_number": 3.85, "oxygen_bond_angstrom": 1.786, "share_of_its_oxygens_on_Si": 0.28, "share_of_its_oxygens_on_Hf": 0.32}, "Te": {"effective_coordination_number": 3.74, "oxygen_bond_angstrom": 1.954, "share_of_its_oxygens_on_Si": 0.12, "share_of_its_oxygens_on_Hf": 0.75}}, "Si_O_Si_bridges": 44, "oxygens_on_one_Si": 8, "O_O_bonds": 0}, "structure_from_the_learned_potentials": {"cell_angstrom": [10.5, 10.5, 31.0], "elements": "O O O O O O O O O O Si O O Si O Si O Si Si Si O O Si O Si Si O O O O O O O O O Si Si Si Si O O O O Si Si Si Si O O O O O O Si O Si Si Si O Si Si O O O Si O O O O O O O Hf O O Hf O O O Hf Hf O Hf O Hf Hf Hf Hf O Hf O O Hf O O O Hf Hf Hf O O O O O O O O O O O O Hf Hf O Hf Hf O O O Hf O O Hf O O O O O Hf O O O O O O Hf O O Hf O O O O Hf O O Mo O O O O O O Mo O Te O O O O O O O O Mo Mo Mo O Mo O O O O Te", "tags": "000000101001100110010111001110000001011111110011010100101011101010111111111211222211112211212122112222211112221211221211111121212122122122112222111111111111111111111111111111", "positions_angstrom": [[5.554, 1.892, 6.424], [6.562, 4.452, 5.915], [10.26, 9.547, 7.861], [0.335, 1.472, 8.98], [4.855, 10.169, 7.788], [3.696, 0.195, 5.447], [10.173, 7.193, 10.332], [0.95, 10.071, 5.534], [2.664, 6.479, 19.543], [6.982, 8.707, 7.889], [5.445, 3.518, 6.718], [9.558, 8.546, 15.901], [4.271, 0.906, 11.82], [2.313, 3.588, 6.351], [0.058, 5.784, 8.126], [3.608, 7.109, 9.874], [1.603, 5.531, 12.46], [0.138, 5.9, 6.512], [1.889, 1.726, 8.583], [4.709, 7.787, 12.628], [4.656, 7.613, 8.693], [2.098, 7.249, 9.249], [2.742, 8.661, 14.712], [8.005, 3.693, 9.816], [2.177, 0.62, 5.908], [10.296, 10.442, 9.19], [7.214, 4.123, 12.245], [1.698, 1.38, 12.451], [8.936, 1.928, 11.661], [8.821, 9.131, 5.83], [3.919, 3.954, 6.26], [5.776, 3.847, 8.308], [0.394, 7.495, 6.162], [2.238, 0.575, 7.516], [6.264, 9.827, 5.648], [5.48, 10.35, 11.56], [7.304, 8.705, 6.276], [2.943, 1.784, 11.491], [0.765, 6.317, 9.448], [1.984, 9.659, 13.667], [8.738, 0.226, 9.635], [6.507, 5.734, 10.32], [3.821, 7.944, 11.252], [2.42, 4.817, 11.214], [7.601, 5.665, 6.358], [6.919, 4.729, 9.112], [8.37, 0.452, 11.202], [5.488, 9.21, 12.705], [7.612, 5.646, 7.98], [3.664, 5.585, 10.473], [9.173, 5.46, 5.911], [8.937, 9.532, 11.826], [2.057, 3.175, 7.899], [10.387, 9.056, 6.318], [0.539, 9.629, 10.401], [5.102, 0.3, 6.304], [6.935, 5.725, 11.914], [5.566, 8.991, 8.654], [1.229, 4.902, 10.104], [1.427, 0.658, 13.886], [8.461, 3.459, 11.375], [7.103, 7.134, 5.821], [5.718, 6.512, 12.633], [1.957, 2.213, 5.485], [10.175, 8.573, 11.312], [1.336, 4.87, 6.001], [5.636, 9.608, 10.127], [8.364, 6.434, 12.285], [3.043, 3.399, 11.651], [0.141, 7.813, 12.671], [2.75, 1.523, 9.911], [6.848, 0.683, 11.66], [1.316, 2.827, 20.273], [10.132, 1.666, 19.939], [6.582, 3.87, 20.095], [1.307, 7.219, 24.02], [5.082, 1.761, 21.759], [8.434, 4.371, 21.583], [8.307, 5.853, 25.496], [10.057, 4.554, 25.125], [4.809, 1.97, 24.023], [4.809, 5.85, 25.492], [10.1, 5.53, 21.429], [8.25, 1.656, 21.797], [8.453, 2.952, 20.02], [8.319, 8.095, 20.213], [6.555, 9.802, 25.122], [6.56, 4.557, 25.123], [4.756, 4.369, 21.63], [6.673, 0.25, 21.354], [6.556, 8.33, 23.73], [1.305, 4.344, 21.698], [1.306, 1.968, 24.024], [10.03, 6.859, 19.952], [1.306, 8.659, 25.545], [8.305, 0.601, 25.5], [4.93, 8.199, 20.146], [10.009, 0.27, 21.412], [10.055, 9.804, 25.123], [3.058, 3.08, 23.739], [10.057, 3.08, 23.737], [8.304, 8.66, 25.542], [4.81, 3.41, 25.549], [4.581, 6.955, 21.793], [9.942, 9.373, 19.882], [3.056, 9.058, 19.974], [10.178, 4.207, 19.75], [4.804, 0.601, 25.495], [10.057, 8.33, 23.733], [3.057, 8.331, 23.733], [2.98, 1.571, 20.122], [8.306, 7.218, 24.018], [2.985, 5.576, 21.468], [7.066, 1.309, 19.41], [4.806, 7.218, 24.018], [3.058, 4.554, 25.125], [1.24, 1.622, 21.95], [1.308, 5.849, 25.493], [4.326, 4.938, 17.649], [6.654, 5.406, 21.482], [8.009, 7.71, 18.134], [4.868, 0.325, 17.901], [1.144, 8.214, 20.059], [1.364, 6.946, 21.82], [8.308, 3.411, 25.55], [8.357, 6.882, 21.916], [10.054, 5.801, 23.537], [6.586, 6.847, 15.806], [8.307, 1.967, 24.025], [4.881, 9.716, 21.602], [1.306, 3.408, 25.553], [3.05, 0.552, 23.538], [3.467, 9.548, 15.847], [3.057, 5.803, 23.539], [10.053, 0.552, 23.54], [3.002, 0.095, 21.433], [4.807, 8.658, 25.546], [6.554, 0.552, 23.539], [10.117, 4.158, 17.549], [3.674, 2.367, 17.033], [1.304, 0.6, 25.497], [6.559, 5.802, 23.535], [6.56, 3.081, 23.736], [3.056, 9.805, 25.123], [8.637, 0.727, 16.892], [1.786, 5.812, 16.937], [0.217, 7.488, 16.512], [8.276, 9.584, 21.726], [8.457, 3.372, 18.067], [5.062, 7.769, 18.078], [3.752, 7.682, 13.909], [6.346, 2.069, 16.642], [1.573, 7.679, 15.264], [2.742, 5.096, 18.192], [1.798, 0.551, 17.804], [8.998, 1.647, 15.308], [9.764, 4.324, 11.873], [1.523, 3.57, 18.177], [1.23, 9.618, 21.603], [6.609, 9.335, 19.801], [0.91, 8.215, 17.957], [9.73, 6.008, 16.971], [2.243, 1.338, 15.097], [10.33, 0.662, 14.289], [6.571, 7.914, 17.111], [3.078, 0.806, 16.731], [10.224, 5.951, 12.718], [10.184, 2.968, 15.906], [6.588, 0.74, 17.63], [6.55, 6.8, 20.132], [3.068, 4.091, 19.97], [10.08, 5.669, 14.353], [6.667, 9.649, 16.52], [4.801, 2.948, 20.21]]}, "structure_after_r2SCAN": {"cell_angstrom": [10.5, 10.5, 31.0], "elements": "O O O O O O O O O O Si O O Si O Si O Si Si Si O O Si O Si Si O O O O O O O O O Si Si Si Si O O O O Si Si Si Si O O O O O O Si O Si Si Si O Si Si O O O Si O O O O O O O Hf O O Hf O O O Hf Hf O Hf O Hf Hf Hf Hf O Hf O O Hf O O O Hf Hf Hf O O O O O O O O O O O O Hf Hf O Hf Hf O O O Hf O O Hf O O O O O Hf O O O O O O Hf O O Hf O O O O Hf O O Mo O O O O O O Mo O Te O O O O O O O O Mo Mo Mo O Mo O O O O Te", "tags": "000000101001100110010111001110000001011111110011010100101011101010111111111211222211112211212122112222211112221211221211111121212122122122112222111111111111111111111111111111", "positions_angstrom": [[5.554, 1.892, 6.424], [6.562, 4.452, 5.915], [10.26, 9.547, 7.861], [0.335, 1.472, 8.98], [4.855, 10.169, 7.788], [3.696, 0.195, 5.447], [10.219, 7.172, 10.338], [0.95, 10.071, 5.534], [2.817, 6.125, 19.595], [6.982, 8.707, 7.889], [5.445, 3.518, 6.718], [9.706, 8.279, 15.996], [4.339, 0.904, 11.779], [2.313, 3.588, 6.351], [0.058, 5.784, 8.126], [3.638, 7.07, 9.877], [1.666, 5.529, 12.416], [0.138, 5.9, 6.512], [1.889, 1.726, 8.583], [4.777, 7.737, 12.63], [4.656, 7.613, 8.693], [2.126, 7.22, 9.262], [2.879, 8.492, 14.756], [8.018, 3.685, 9.797], [2.177, 0.62, 5.908], [10.296, 10.442, 9.19], [7.292, 4.122, 12.231], [1.808, 1.271, 12.508], [8.983, 1.923, 11.641], [8.821, 9.131, 5.83], [3.919, 3.954, 6.26], [5.776, 3.847, 8.308], [0.394, 7.495, 6.162], [2.238, 0.575, 7.516], [6.264, 9.827, 5.648], [5.527, 10.328, 11.565], [7.304, 8.705, 6.276], [2.982, 1.742, 11.493], [0.794, 6.288, 9.446], [2.184, 9.52, 13.698], [8.744, 0.206, 9.646], [6.552, 5.74, 10.323], [3.869, 7.876, 11.266], [2.459, 4.78, 11.184], [7.601, 5.665, 6.358], [6.919, 4.729, 9.112], [8.416, 0.439, 11.22], [5.503, 9.187, 12.707], [7.612, 5.646, 7.98], [3.71, 5.531, 10.431], [9.173, 5.46, 5.911], [9.003, 9.523, 11.839], [2.057, 3.175, 7.899], [10.387, 9.056, 6.318], [0.569, 9.622, 10.378], [5.102, 0.3, 6.304], [7.021, 5.718, 11.906], [5.566, 8.991, 8.654], [1.272, 4.864, 10.069], [1.624, 0.514, 13.939], [8.523, 3.458, 11.345], [7.103, 7.134, 5.821], [5.82, 6.5, 12.63], [1.957, 2.213, 5.485], [10.23, 8.56, 11.305], [1.336, 4.87, 6.001], [5.68, 9.589, 10.13], [8.443, 6.434, 12.276], [3.048, 3.358, 11.648], [0.223, 7.805, 12.655], [2.738, 1.498, 9.916], [6.903, 0.641, 11.697], [1.486, 2.472, 20.295], [10.299, 1.316, 19.978], [6.733, 3.522, 20.132], [1.466, 6.831, 24.061], [5.225, 1.396, 21.79], [8.592, 4.008, 21.626], [8.465, 5.465, 25.537], [10.216, 4.166, 25.166], [4.968, 1.582, 24.064], [4.968, 5.462, 25.533], [10.266, 5.163, 21.471], [8.411, 1.292, 21.837], [8.615, 2.606, 20.059], [8.481, 7.74, 20.258], [6.714, 9.414, 25.163], [6.718, 4.169, 25.164], [4.916, 3.985, 21.685], [6.836, -0.113, 21.395], [6.714, 7.942, 23.771], [1.482, 3.973, 21.729], [1.465, 1.58, 24.065], [10.191, 6.499, 19.995], [1.464, 8.271, 25.586], [8.463, 0.213, 25.54], [5.089, 7.853, 20.189], [10.172, -0.084, 21.454], [10.213, 9.416, 25.164], [3.216, 2.691, 23.779], [10.216, 2.692, 23.778], [8.462, 8.271, 25.583], [4.969, 3.022, 25.59], [4.744, 6.581, 21.828], [10.103, 9.019, 19.94], [3.213, 8.71, 20.016], [10.345, 3.851, 19.8], [4.962, 0.212, 25.536], [10.216, 7.942, 23.774], [3.215, 7.943, 23.774], [3.13, 1.203, 20.145], [8.465, 6.83, 24.058], [3.154, 5.202, 21.509], [7.25, 0.963, 19.446], [4.964, 6.83, 24.059], [3.217, 4.166, 25.166], [1.405, 1.259, 21.98], [1.466, 5.461, 25.534], [4.519, 4.654, 17.7], [6.811, 5.05, 21.524], [8.172, 7.362, 18.186], [5.057, 0.026, 17.943], [1.306, 7.857, 20.122], [1.522, 6.571, 21.868], [8.466, 3.023, 25.59], [8.51, 6.508, 21.952], [10.213, 5.413, 23.578], [6.764, 6.56, 15.843], [8.466, 1.579, 24.066], [5.043, 9.35, 21.646], [1.465, 3.02, 25.593], [3.208, 0.164, 23.579], [3.629, 9.345, 15.9], [3.216, 5.415, 23.579], [10.211, 0.164, 23.58], [3.158, -0.264, 21.47], [4.965, 8.27, 25.587], [6.713, 0.164, 23.579], [10.268, 3.868, 17.604], [3.937, 2.107, 17.155], [1.462, 0.211, 25.538], [6.717, 5.414, 23.576], [6.718, 2.693, 23.776], [3.214, 9.417, 25.164], [8.856, 0.448, 16.931], [2.008, 5.551, 16.945], [0.381, 7.211, 16.553], [8.429, 9.22, 21.772], [8.611, 3.076, 18.115], [5.232, 7.452, 18.114], [3.879, 7.533, 13.931], [6.54, 1.754, 16.648], [1.719, 7.498, 15.294], [2.922, 4.793, 18.207], [1.94, 0.356, 17.782], [9.17, 1.378, 15.361], [9.829, 4.325, 11.823], [1.679, 3.288, 18.2], [1.391, 9.253, 21.659], [6.768, 8.991, 19.84], [1.073, 7.898, 18.015], [9.919, 5.709, 16.977], [2.493, 1.196, 15.115], [10.552, 0.439, 14.397], [6.746, 7.611, 17.159], [3.257, 0.599, 16.759], [10.292, 5.942, 12.703], [10.33, 2.722, 15.937], [6.764, 0.436, 17.657], [6.706, 6.447, 20.173], [3.267, 3.737, 19.986], [10.173, 5.612, 14.331], [6.87, 9.348, 16.558], [4.97, 2.59, 20.242]]}, "run_times": ["melt and quench of 2 cells with the learned potential PET-MAD, 64 runs (174 atoms): 2,649 to 7,517 s each on 4 vCPUs (AMD EPYC, Intel Xeon).", "r²SCAN relaxation, 128 runs (174 atoms): 119 to 996 s each on 16 vCPUs (AMD EPYC, Intel Xeon).", "HSE06 single point, 4 runs (174 atoms): 611 to 1,104 s each on 16 vCPUs (AMD EPYC, Intel Xeon)."]}